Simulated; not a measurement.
{"formula": "Ac3RuO8", "space_group": "C2/m", "property": "relaxed structure and formation energy", "method": {"name": "r²SCAN", "program": "dft", "known_error": "On oxides and halides in our tests, it missed measured formation enthalpies by 0.07 eV per atom and volumes by 1% on average."}, "notes": ["A learned potential took the relaxation's first steps, and DFT finished it. No distortion of lower symmetry was looked for, except any that an order of spins or orbitals brings, so the crystal may be unstable against one.", "The values with spin–orbit coupling rest on a further run, with no atom moved and the spins started along c. All the others leave it out.", "The hull is built from a list of measured and predicted phases of these elements, in the same method. Most of those were relaxed by a learned potential and then loosely by DFT, which in a few left the potential's cell as it was.", "In our tests the cohesive energies of 22 transition metals missed by 0.4 eV per atom on average, and a compound carries its elements' errors in proportion.", "A label such as Ac1 counts that element's sites, in the structure's order.", "The formation energy is relative to fcc Ac, hcp Ru and O₂ molecules.", "Our list of phases has no other structure of this formula, so none was compared.", "Actinium has no stable isotope, so this crystal is radioactive.", "The magnetic orders were compared without spin–orbit coupling, which is strong on Ru, and can change which is lowest.", "r²SCAN can choose the wrong magnetic order, or give one to a crystal that really has none."], "caution": "Some of these results are doubtful; see the notes after them.", "values": {"formation_energy_eV_per_atom": -2.664, "energy_above_hull_meV_per_atom": 29, "cohesive_energy_eV_per_atom": 5.96, "band_gap_eV": 0.28, "gap_is_direct": false, "least_direct_gap_eV": 0.3, "density_g_per_cm3": 8.37, "volume_Å3_per_atom": 15.05, "magnetic_order": "antiferromagnetic", "kind_of_order_is_decided_in_this_method": true, "net_moment_μB_per_formula_unit": 0.0, "formation_energy_with_spin_orbit_eV_per_atom": -2.664, "band_gap_with_spin_orbit_eV": 0.25, "dimensions_of_bonding": 3, "is_polar": false, "nearest_neighbours_Å": {"Ru–O": 1.78, "Ac–O": 2.41}, "neighbours": {"Ac1": "9 O at 2.53 to 2.87 Å [1 more O at 3.62 Å]", "Ac2": "8 O at 2.41 to 3.03 Å [1 more O at 3.42 Å]", "Ru": "6 O at 1.78 to 2.04 Å [RuO₆ octahedron, uneven bonds, angles 79 to 103°]", "O1 and O2": "4 Ac at 2.41 to 2.58 Å", "O3, O4 and O5": "1 Ru at 1.87 to 2.04 Å and 3 Ac at 2.54 to 2.87 Å", "O6": "1 Ru at 1.78 Å and 2 Ac at 2.92 Å", "O7": "1 Ru at 1.91 Å and 3 Ac (1 at 2.58, 1 at 2.76 and 1 at 3.03 Å)"}, "shortest_distances_of_other_pairs_Å": {"Ac–Ru": 3.59, "Ac–Ac": 3.83}, "lowest_mixture_of_other_formulas": [{"formula": "Ac3Ru2O10", "space_group": "C2/m", "share_of_atoms": 0.625, "formation_energy_eV_per_atom": -2.457, "structure_is_by_analogy": true}, {"formula": "Ac2O2(O2)", "space_group": "C2/m", "share_of_atoms": 0.375, "formation_energy_eV_per_atom": -3.087, "structure_is_by_analogy": true}], "energy_above_that_mixture_meV_per_atom": 29}, "structure": {"cell": {"a": 12.995, "b": 8.928, "c": 6.232, "beta": 92.65}, "sites": [["Ac", "4i", 0.1076, 0, 0.2763], ["Ac", "8j", 0.122, 0.2693, 0.769], ["Ru", "4i", 0.3259, 0, 0.747], ["O", "4g", 0, 0.1574, 0], ["O", "4h", 0, 0.1706, 0.5], ["O", "4i", 0.1699, 0, 0.6909], ["O", "4i", 0.2844, 0, 0.0308], ["O", "4i", 0.3164, 0, 0.4463], ["O", "4i", 0.4627, 0, 0.7773], ["O", "8j", 0.1838, 0.2868, 0.2429]], "relaxed_in": "r²SCAN", "before_relaxation": {"source": "a guess, made by putting other elements into another crystal's structure, and relaxing or resizing it with learned potentials", "space_group": "C2/m", "cell": {"a": 12.525, "b": 8.934, "c": 6.273, "beta": 92.25}, "sites": [["Ac", "4i", 0.1099, 0, 0.2766], ["Ac", "8j", 0.1155, 0.2809, 0.7734], ["Ru", "4i", 0.3168, 0, 0.7538], ["O", "4g", 0, 0.1509, 0], ["O", "4h", 0, 0.1724, 0.5], ["O", "4i", 0.1663, 0, 0.6944], ["O", "4i", 0.2835, 0, 0.0491], ["O", "4i", 0.3264, 0, 0.4529], ["O", "4i", 0.4629, 0, 0.8003], ["O", "8j", 0.1875, 0.286, 0.2369]]}}, "notes_on_the_results": {"notes": ["Through its 9 O, Ac1 shares faces with 2 Ac, edges with 8 Ac and 1 Ru, and corners with 3 Ru. Through its 8 O, Ac2 shares faces with 2 Ac, edges with 4 Ac and 2 Ru, and corners with 3 Ac and 2 Ru. Through its 6 O, Ru shares edges with 5 Ac, and corners with 7 Ac.", "The band gap is indirect, from the zone-boundary point k = (1, 0, −0.5) to the zone-boundary point k = (0, 0, 0.5). The least direct gap lies at the zone-boundary point k = (0, 0, 0.5). Here k is in the reciprocal axes of the conventional cell.", "Spin–orbit coupling changes the gap by at most a third, and on average narrows the direct gaps by under a third of the least one, so the bands are taken not to be inverted by it.", "Without a U, the gap in r²SCAN of a compound with moments on an open d shell can be several times too narrow."]}, "run_times": {"relaxation_and_ground_state": ["The learned potential PET-MAD, first guess at the structure, which DFT may not use (24 atoms): 12 s on 4 vCPUs (AMD EPYC).", "r²SCAN single point (24 atoms, 30 k-points, spin-polarised): 1.7 min on 4 vCPUs (Intel Xeon).", "r²SCAN single point, 18 runs: from 21 s (24 atoms, 80 k-points, light settings) to 7.4 min (48 atoms, 54 k-points, spin-polarised, light settings) on 16 vCPUs (Intel Xeon), summing to 41 min.", "r²SCAN relaxation (24 atoms, 120 k-points, spin-polarised, 16 steps): 15 min on 16 vCPUs (Intel Xeon).", "r²SCAN single point with band energies, 3 runs (24 atoms, spin-polarised): from 36 s (30 k-points, bands at 11 k-points) to 5.5 min (120 k-points, bands at 125 k-points) on 16 vCPUs, summing to 9.8 min.", "r²SCAN+SOC single point with band energies, 2 runs (24 atoms, 30 k-points): 9.9 min (bands at 11 k-points) and 79 min (with a search for the band edges over many further k-points) on 16 vCPUs (Intel Xeon).", "Together these used 42 vCPU-hours."]}}